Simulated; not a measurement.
{"formula": "CaMnCuGe2", "space_group": "I-4m2", "property": "relaxed structure and formation energy", "method": {"name": "r²SCAN", "program": "dft", "known_error": "On magnetic metals in our tests, it missed measured formation enthalpies by 0.08 eV per atom and volumes by 2% on average. Its competing phases and elements may have used any of our builds. Put on one zero, their energies agreed within 0.13 meV per atom in nine of ten, but about one magnetic run in fifty ended in another state."}, "notes": ["A learned potential took the relaxation's first steps, and DFT finished it. No distortion of lower symmetry was looked for, except any that an order of spins or orbitals brings, so the crystal may be unstable against one.", "The hull is built from a list of measured and predicted phases of these elements, in the same method. Most of those were relaxed by a learned potential and then loosely by DFT, which in a few left the potential's cell as it was.", "In our tests the cohesive energies of 22 transition metals missed by 0.4 eV per atom on average, and a compound carries its elements' errors in proportion.", "The states at the Fermi level are averaged over about 0.1 eV.", "The formation energy is relative to fcc Ca, antiferromagnetic δ-Mn (lower in r²SCAN than its usual form), fcc Cu and diamond Ge.", "Our list of phases has no other structure of this formula, so none was compared.", "r²SCAN can give a metal moments that are too large, or that the real one lacks, and can choose the wrong order."], "structure": {"cell": {"a": 4.145, "c": 10.596}, "sites": [["Ca", "2a", 0, 0, 0], ["Mn", "2c", 0, 0.5, 0.25], ["Cu", "2d", 0, 0.5, 0.75], ["Ge", "4e", 0, 0, 0.3805]], "relaxed_in": "r²SCAN", "before_relaxation": {"source": "a calculated one from the Alexandria database", "space_group": "I-4m2", "cell": {"a": 4.153, "c": 10.528}, "sites": [["Ca", "2a", 0, 0, 0], ["Mn", "2c", 0, 0.5, 0.25], ["Cu", "2d", 0, 0.5, 0.75], ["Ge", "4e", 0, 0, 0.3777]]}}, "values": {"formation_energy_eV_per_atom": -0.452, "energy_above_hull_meV_per_atom": 13, "cohesive_energy_eV_per_atom": 3.85, "band_gap_eV": 0.0, "states_at_fermi_level_per_eV_per_atom": 0.21, "unenhanced_sommerfeld_coefficient_mJ_per_K2_per_mol_of_atoms": 0.49, "density_g_per_cm3": 5.54, "volume_Å3_per_atom": 18.2, "magnetic_order": "antiferromagnetic", "kind_of_order_is_decided_in_this_method": true, "net_moment_μB_per_formula_unit": 0.0, "dimensions_of_bonding": 3, "is_polar": false, "nearest_neighbours_Å": {"Cu–Ge": 2.49, "Mn–Ge": 2.49, "Ca–Ge": 3.19}, "neighbours": {"Ca": "8 Ge at 3.19 Å, 4 Mn at 3.36 Å and 4 Cu at 3.36 Å", "Mn": "4 Ge at 2.49 Å, 4 Cu at 2.93 Å and 4 Ca at 3.36 Å", "Cu": "4 Ge at 2.49 Å, 4 Mn at 2.93 Å and 4 Ca at 3.36 Å", "Ge": "2 Mn at 2.49 Å, 2 Cu at 2.49 Å, 1 Ge at 2.53 Å and 4 Ca at 3.19 Å"}, "lowest_mixture_of_other_formulas": [{"formula": "CaCu2Ge2", "space_group": "I4/mmm", "share_of_atoms": 0.5, "formation_energy_eV_per_atom": -0.414, "structure_is_from": "the Materials Project"}, {"formula": "CaMn2Ge2", "space_group": "I4/mmm", "share_of_atoms": 0.5, "formation_energy_eV_per_atom": -0.516, "structure_is_from": "the Materials Project"}], "energy_above_that_mixture_meV_per_atom": 13}, "run_times": {"relaxation_and_ground_state": ["The learned potential PET-OMat, first guess at the structure, which DFT may not use (5 atoms): 10 s on 4 vCPUs (AMD EPYC).", "r²SCAN single point, 7 runs (spin-polarised): from 7 s (5 atoms, 128 k-points) to 30 s (10 atoms, 200 k-points, light settings) on 4 vCPUs (AMD EPYC), summing to 1.9 min.", "r²SCAN single point, 4 runs (spin-polarised): from 13 s (10 atoms, 486 k-points) to 37 s (20 atoms, 144 k-points, light settings) on 16 vCPUs (AMD EPYC), summing to 86 s.", "r²SCAN relaxation, 4 runs (spin-polarised): from 13 s (5 atoms, 512 k-points, 5 steps) to 34 s (10 atoms, 240 k-points, 5 steps) on 16 vCPUs (AMD EPYC), summing to 78 s.", "r²SCAN single point with band energies (10 atoms, 486 k-points, bands at 126 k-points, spin-polarised): 30 s on 16 vCPUs (AMD EPYC).", "Together these used 60 vCPU-minutes."]}}